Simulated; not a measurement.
{"series": "Loss of OSiMe3 from Ti(OSiMe3)Z3 as a radical, in the gas", "what_changes": "the ligand Z, which stays", "about": "These values are gathered from the members' own records, and the series may have further members that aren't given here. A pair of members is compared in the methods that have both. The methods disagree on it if two put it in opposite orders, each by more than any stated margin, and it's otherwise too close to tell if one is within that margin. Signs are counted likewise. A percentage is null where the mean size is within the margin. Agreement between methods doesn't show that they're right.", "quantities": [{"quantity": "the reaction's enthalpy at 298 K, in kJ/mol", "methods_and_checks": ["Single points, in Gaussian bases, on PBE0-D3(BJ) structures, with shared vibrational and spin–orbit terms. CCSD(T) is in a triple-zeta basis, with MP2's correction to quadruple zeta. A member may never have been made. The check that follows covers only the members that are marked as within it. On 30 measured transition metals' bond enthalpies (nearly all to F, Cl or methyl, and none of them to Zr or Hf), ωB97M-V is off by a mean of 18 kJ/mol (4.8%), and passes the marks that were set beforehand."], "members": [{"member": "TiCl3(OSiMe3) (Z = Cl)", "note": "ωB97M-V's reaction energy is 38 kJ/mol below CCSD(T)'s 494 (both electronic), so the main value is unsure.", "ωB97M-V": 445.8, "PBE0-D3(BJ)": 452.4, "r²SCAN-D4": 476.4, "ωB97M(2)": 478.5, "CCSD(T)": 484.2}, {"member": "Ti(NMe2)3(OSiMe3) (Z = NMe2, dimethylamido)", "note": "ωB97M-V's reaction energy is 37 kJ/mol below CCSD(T)'s 551 (both electronic), so the main value is unsure.", "ωB97M-V": 505.1, "PBE0-D3(BJ)": 501.5, "r²SCAN-D4": 515.0, "ωB97M(2)": 531.1, "CCSD(T)": 542.2}, {"member": "Ti(OMe)3(OSiMe3) (Z = OMe, methoxo)", "note": "ωB97M-V's reaction energy is 29 kJ/mol below CCSD(T)'s 491 (both electronic), so the main value is unsure.", "ωB97M-V": 453.4, "PBE0-D3(BJ)": 453.0, "r²SCAN-D4": 472.1, "ωB97M(2)": 473.4, "CCSD(T)": 482.2}, {"member": "Ti(OSiMe3)4 (Z = OSiMe3, trimethylsiloxo)", "ωB97M-V": 475.8, "PBE0-D3(BJ)": 479.8, "r²SCAN-D4": 492.0, "ωB97M(2)": 493.2}], "agreement": {"margin": 4.0, "all methods": {"on_each_member's_sign": {"agree": 4, "disagree": 0}, "on_each_pair's_order": {"agree": 5, "disagree": 1}}, "PBE0-D3(BJ) against ωB97M-V": {"on_each_member's_sign": {"agree": 4, "disagree": 0}, "on_each_pair's_order": {"agree": 5, "disagree": 0, "too_close_to_tell": 1}, "mean_difference": 1.65, "mean_absolute_difference_as_percent_of_the_mean_size": 0.8, "mean_absolute_difference_in_changes_between_members_as_percent_of_their_mean_size": 17.5}, "r²SCAN-D4 against ωB97M-V": {"on_each_member's_sign": {"agree": 4, "disagree": 0}, "on_each_pair's_order": {"agree": 5, "disagree": 1}, "mean_difference": 18.8, "mean_absolute_difference_as_percent_of_the_mean_size": 4.0, "mean_absolute_difference_in_changes_between_members_as_percent_of_their_mean_size": 32.3}, "ωB97M(2) against ωB97M-V": {"on_each_member's_sign": {"agree": 4, "disagree": 0}, "on_each_pair's_order": {"agree": 5, "disagree": 1}, "mean_difference": 24.0, "mean_absolute_difference_as_percent_of_the_mean_size": 5.1, "mean_absolute_difference_in_changes_between_members_as_percent_of_their_mean_size": 25.9}, "CCSD(T) against ωB97M-V": {"on_each_member's_sign": {"agree": 3, "disagree": 0}, "on_each_pair's_order": {"agree": 2, "disagree": 0, "too_close_to_tell": 1}, "mean_difference": 34.8, "mean_absolute_difference_as_percent_of_the_mean_size": 7.4, "mean_absolute_difference_in_changes_between_members_as_percent_of_their_mean_size": 16.2}}}, {"quantity": "the length of the bond that breaks, in Å", "methods_and_checks": ["Relaxed in PBE0-D3(BJ), in the DFT code. On 33 measured gas-phase bond lengths, PBE0-D3(BJ) is off by a mean of 0.009 Å (0.5%), and passes the marks that were set beforehand."], "members": [{"member": "TiCl3(OSiMe3) (Z = Cl)", "PBE0-D3(BJ)": 1.724}, {"member": "Ti(NMe2)3(OSiMe3) (Z = NMe2, dimethylamido)", "PBE0-D3(BJ)": 1.826}, {"member": "Ti(OMe)3(OSiMe3) (Z = OMe, methoxo)", "PBE0-D3(BJ)": 1.807}, {"member": "Ti(OSiMe3)4 (Z = OSiMe3, trimethylsiloxo)", "PBE0-D3(BJ)": 1.796}]}]}